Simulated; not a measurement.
{"title": "Selective deposition: a molecule's loss from a full layer of EtSH [ethanethiol] on bare Ru(0001), by heat", "notation": "A star marks what is bound to the surface. Where an atom or a bond is called the face's, it may be the layer's.", "scope": "Only a few sorts of loss were searched, and “the by-product” is whatever leaves the layer. The molecule's going back as it came isn't among them. What a scission leaves on the metal wasn't followed further. No other isomer of what leaves was searched.", "series": [{"series": "Selective deposition: a molecule's loss from a layer of EtSH [ethanethiol] on each surface, by heat", "what_changes": "the surface"}, {"series": "Selective deposition: a molecule's loss from a layer of each inhibitor on bare Ru(0001), by heat", "what_changes": "the inhibitor"}], "method": {"slab": "The slab was cut from the bulk crystal, with 4 atomic layers. The lowest 2 are held at the bulk's places. Its pattern was then repeated in a wider cell. It carries a layer of C₂H₅S from EtSH, held by S–Ru bonds (EtSH → C₂H₅S* + ½ H₂), with 10 in the cell, or 6.3 per nm². Learned potentials proposed that packing, and it's full by our own criterion. For each sort of loss up to three molecules were tried, from the half that the potential finds better held (or the nearest pairs, for a disulfide), and the easiest is given. A weaker one may go sooner, and the last ones later. For this record DFT relaxed all but the 50 held atoms of the slab's 180 (Ru₁₀₀C₂₀H₅₀S₁₀), in a periodic cell of 13.49 by 13.49 Å at 120° (1.57 nm²) that is 27.5 Å high.", "dft": "Plane-wave PAW DFT, with a cutoff of 510 eV (around which the plane waves fade out), a 2×2 mesh of k-points shifted from Γ by 0.5 and 0.5 of a step, Gaussian smearing of 0.2 eV and a dipole correction. Each gas is one molecule in a box, at the same cutoff. Structures were converged on r²SCAN+rVV10's own forces, to 0.03 eV/Å unless a doubt says otherwise, by our optimiser, in which a learned potential only chooses the next point. Each energy is then a single point with a search for lower electronic states, magnetic ones included. The values in optB88-vdW, rev-vdW-DF2 and RPBE are such single points on r²SCAN+rVV10's structures, and not those methods' own minima or saddles. RPBE has no dispersion term, so can put a state that dispersion binds, as it does a large adsorbed molecule, far too high.", "search_for_reactions": "The sorts of reaction were chosen by rule, from the molecule's groups and the face's sites. Each was searched with the potential PET-MAD (PET-MAD-S 1.6, learned from r²SCAN without spin), with D3(BJ) added, from many conformers at a few sites of each kind, by climbing from half-made bonds and by driving them. DFT followed the likeliest paths of the likeliest sorts, going by their tops and by how firmly their products are held. A product is its own path's, and a lower one may lie at another site. A saddle has a negative curvature in DFT, and was followed down on both sides. No barrier was searched for between the layer and a path's own start. A lower path, or another reaction altogether, may exist.", "warnings": "The optimiser's points go through the program's interface for dynamics, which can warn of a trajectory's energy whenever the search jumps to an unrelated structure. A real change of electronic state at a given structure shows against its single point, and is then listed as a doubt.", "states": "All of these are r²SCAN+rVV10's, unless a key names another method. An atom's number is its place in the cell, and a bonded neighbour is any atom within about 1.3 times the sum of the covalent radii, which at a saddle can be a mere contact. Energies count from the surface before the step, with any arriving gas far away. An imaginary wavenumber is from DFT's curvature along a direction that the optimiser's model gave, so its size is a lower limit. Atoms' moments are Hirshfeld's. The dipole is the whole cell's, and is positive where its positive end is on top. Lists of vibrations hold the other atoms still, and so can give a smaller imaginary one. Positions are those of the molecule and the atoms that hold it, with the vacuum along +z."}, "known_errors": ["This method's transition states missed our check against measurements: r²SCAN+rVV10 put 18 of 19, mostly of small molecules on silicon and metals, lower against the gas than experiments do, and was off by 0.38 eV on average (76% of their mean size, or 3.7 decades in a rate at 250 °C), and rev-vdW-DF2 by 0.30 eV (59%). A second check judged r²SCAN+rVV10's mean errors by pass marks that we fixed beforehand. Its measurements are mostly of small molecules, and its desorptions mostly of weakly bound ones, near 200 K. The 55 free-energy barriers to desorption from metals were 22% off, mostly too high, which passes, but is no better than guessing one value for all (rev-vdW-DF2 was 30% off, mostly too low, and misses). Without Au and Ag r²SCAN+rVV10's error is 32%, which would miss. The 31 on bare oxides and graphite were 18% off, which passes (rev-vdW-DF2 was 29% off, and misses). The 20 prefactors of desorption were 1.5 decades off, mostly too high, which only just passes, but is no better than guessing one value for all. The 16 free-energy barriers to a first reaction on metals were 26% off, mostly too low, which misses (rev-vdW-DF2 was 26% off, mostly too low, and misses). The 14 free-energy barriers to a layer's decomposition on metals were 51% off, mostly too high, which misses, and is no better than guessing one value for all (rev-vdW-DF2 was 50% off, and misses). The worst was four times too high, in a perfect layer that left its fragments no free site, and 3 more layers gave no value. The 10 chances that a precursor reacts at a collision were 4.2 decades off, too high in 8, which misses, and is no better than guessing one value for all (rev-vdW-DF2 was 4.0 decades off, too high in 8, and misses). About half of those references are our estimates from the dose that saturates a face, whereas the calculation is for its best site. The 12 chances that H₂ or CH₄ reacts at a collision with a metal were 1.6 decades off, too high in 12, which passes (rev-vdW-DF2 was 1.0 decades off, too high in 10, and passes). The 43 full layers' densities were 27% off, which misses. On metals the outcome was right for 42 of 43 molecules that react on heating, and 18 of 27 that leave whole, which misses. Another 5 of its slowest cases hadn't ended. No rate was checked for a precursor of Mo, Ru or Hf, on a native oxide, or for any precursor on a layer.", "Outside the rates, energies are electronic ones, extrapolated to no smearing, with no zero-point, thermal or entropy terms and no spin–orbit coupling. They hold for this slab and coverage, and the slab's size wasn't varied for this case.", "The layer is one small, perfect patch, and its neighbours' rearranging adds noise to every energy. A molecule beside a gap, a step or an earlier loss may go much sooner. One that has made further bonds to the face or to its neighbours, which this layer leaves out, may go much later.", "These are calculated steps on ideal slabs, and no forecast of whether or where a film grows, even where the methods agree. A rule that we built on such steps called 22 of 50 published cases of selective deposition rightly (44%), where always saying “no selectivity” gets 25."], "doubts": ["Some of these results are doubtful; see the notes after them."], "reactions": [{"sort": "S–C scission", "equation": "C₂H₅S* → C₂H₅* + S*", "reacting_bonds": {"where_the_path's_search_began": "with the C brought to a Ru atom bonded to nine Ru and one S, for the third molecule that was tried", "bonds_to_break": ["S135–C134"], "pairs_that_the_search_drew_together": ["C134–Ru88"]}, "outcome": "Two saddles were found on the path.", "values": [{"quantity": "energy of the highest saddle, from the surface before it", "eV": {"r²SCAN+rVV10": 0.85, "optB88-vdW": 0.84, "rev-vdW-DF2": 0.8, "RPBE": 0.95}, "agreement": "The slab's 3 methods with dispersion agree on the sign, and span 0.05 eV, or 6% of r²SCAN+rVV10's value. RPBE, without dispersion, has the same sign as r²SCAN+rVV10."}, {"quantity": "reaction energy with all the products on the surface, from the surface before it", "eV": {"r²SCAN+rVV10": -0.01, "optB88-vdW": 0.02, "rev-vdW-DF2": 0.01, "RPBE": 0.33}, "agreement": "The slab's 3 methods with dispersion lie on both sides of zero, and span 0.03 eV."}], "notes": ["In optB88-vdW the atoms' moments differ much from r²SCAN+rVV10's in saddle 2.", "In rev-vdW-DF2 the atoms' moments differ much from r²SCAN+rVV10's in saddle 2.", "In RPBE the atoms' moments differ much from r²SCAN+rVV10's in saddle 2."], "states": [{"state": "the path's start", "is": "a minimum", "energy_eV": 0.16, "lengths_Å": {"S135–C134": 1.87, "C134–Ru88": 3.08}, "other_bonds_since_the_reactants": "Ru83–S135 formed, and Ru88–S135 parted"}, {"state": "saddle 1", "is": "a saddle", "energy_eV": 0.85, "lengths_Å": {"S135–C134": 2.34, "C134–Ru88": 2.58}, "imaginary_wavenumber_per_cm": 192, "bonded_neighbours_Å": {"Ru88": "S135 2.41, 9 Ru at 2.65 to 2.77", "C134": "H139 1.08, H140 1.08, C133 1.51", "S135": "Ru84 2.22, Ru83 2.30, Ru88 2.41"}, "bader_charges_e": {"Ru88": 0.14, "C134": -0.14, "S135": -0.42}, "work_function_eV": 2.89, "dipole_e_Å": 1.95, "other_bonds_since_the_reactants": "Ru83–S135 formed"}, {"state": "intermediate 1", "is": "a minimum", "energy_eV": 0.58, "lengths_Å": {"S135–C134": 2.8, "C134–Ru88": 2.21}, "other_bonds_since_the_reactants": "Ru83–S135 formed"}, {"state": "saddle 2", "is": "a saddle", "energy_eV": 0.74, "lengths_Å": {"S135–C134": 3.12, "C134–Ru88": 2.17}, "imaginary_wavenumber_per_cm": 173, "bonded_neighbours_Å": {"Ru88": "C134 2.17, 9 Ru at 2.59 to 3.01, S135 2.74", "C134": "H139 1.09, H140 1.09, C133 1.52, Ru88 2.17", "S135": "Ru84 2.20, Ru83 2.24, Ru88 2.74, Ru79 2.79"}, "bader_charges_e": {"Ru88": 0.24, "C134": -0.17, "S135": -0.49}, "moments_muB": {"cell": 0.93, "Ru88": 0.58, "C134": 0.0, "S135": -0.01}, "work_function_eV": 2.99, "dipole_e_Å": 1.86, "other_bonds_since_the_reactants": "Ru79–S135 and Ru83–S135 formed"}, {"state": "the path's end", "is": "a minimum", "energy_eV": -0.01, "lengths_Å": {"S135–C134": 3.5, "C134–Ru88": 2.2}, "bonded_neighbours_Å": {"Ru88": "C134 2.20, 9 Ru at 2.60 to 2.76", "C134": "H139 1.08, H140 1.09, C133 1.52, Ru88 2.20", "S135": "Ru79 2.26, Ru83 2.27, Ru84 2.29"}, "bader_charges_e": {"Ru88": 0.17, "C134": -0.19, "S135": -0.48}, "work_function_eV": 2.98, "dipole_e_Å": 1.88, "other_bonds_since_the_reactants": "Ru79–S135 and Ru83–S135 formed, and Ru88–S135 parted"}], "vibrations_at_its_top": {"method": "r²SCAN+rVV10, harmonic, with imaginary wavenumbers written as negative", "moving_atoms": "CH3RuS", "zero_point_energy_less_the_reactants_eV": -0.06, "wavenumbers_per_cm": [3185, 3095, 2988, 1427, 1231, 1083, 1025, 953, 732, 621, 397, 318, 281, 237, 232, 187, 154, -115]}, "positions_Å": {"saddle 1": "Ru83 5.40 3.09 12.54; Ru84 2.67 3.10 12.27; Ru88 4.00 5.48 12.46; C133 3.16 5.25 16.29; C134 3.61 5.86 14.98; S135 3.80 3.71 14.08; H139 2.85 6.51 14.58; H140 4.58 6.35 15.00", "the path's end": "Ru79 3.98 0.73 12.54; Ru83 5.36 3.14 12.53; Ru84 2.71 3.13 12.30; Ru88 3.98 5.50 12.41; C133 3.08 4.88 15.61; C134 3.63 5.83 14.56; S135 3.90 2.37 14.09; H139 3.00 6.71 14.59; H140 4.63 6.19 14.83"}}, {"sort": "loss of an alkene", "equation": "C₂H₅S* → C₂H₄ + SH*", "reacting_bonds": {"where_the_path's_search_began": "with a hydrogen going to an S atom bonded to one C and two Ru, for the third molecule that was tried", "bonds_to_form": ["H137–S135"], "bonds_to_break": ["S135–C134", "C133–H137"]}, "outcome": "One saddle was found on the path.", "doubts": ["Some of these results are doubtful; see the notes after them."], "values": [{"quantity": "energy of the highest saddle, from the surface before it", "eV": {"r²SCAN+rVV10": 1.66, "optB88-vdW": 1.6, "rev-vdW-DF2": 1.58, "RPBE": 1.39}, "agreement": "The slab's 3 methods with dispersion agree on the sign, and span 0.08 eV, or 5% of r²SCAN+rVV10's value. RPBE, without dispersion, has the same sign as r²SCAN+rVV10."}, {"quantity": "reaction energy with all the products on the surface, from the surface before it", "eV": {"r²SCAN+rVV10": 1.2, "optB88-vdW": 1.01, "rev-vdW-DF2": 1.1, "RPBE": 0.8}, "agreement": "The slab's 3 methods with dispersion agree on the sign, and span 0.19 eV, or 16% of r²SCAN+rVV10's value. RPBE, without dispersion, has the same sign as r²SCAN+rVV10."}, {"quantity": "reaction energy with the by-product in the gas, from the surface before it", "eV": {"r²SCAN+rVV10": 1.49, "optB88-vdW": 1.34, "rev-vdW-DF2": 1.33, "RPBE": 0.47}, "agreement": "The slab's 3 methods with dispersion agree on the sign, and span 0.16 eV, or 11% of r²SCAN+rVV10's value. RPBE, without dispersion, has the same sign as r²SCAN+rVV10."}, {"quantity": "desorption energy of the by-product, which includes the surface's relaxation afterwards, with no barrier searched for", "eV": {"r²SCAN+rVV10": 0.29, "optB88-vdW": 0.33, "rev-vdW-DF2": 0.23, "RPBE": -0.33}, "agreement": "The slab's 3 methods with dispersion agree on the sign, and span 0.10 eV, or 34% of r²SCAN+rVV10's value. RPBE, without dispersion, has the opposite sign to r²SCAN+rVV10."}], "notes": ["Where two minima follow each other on the path, the saddle between them wasn't located. They can differ in conformation or in bonding."], "states": [{"state": "the saddle", "is": "a saddle", "energy_eV": 1.66, "lengths_Å": {"H137–S135": 1.58, "S135–C134": 3.76, "C133–H137": 1.42}, "angles_deg": {"C134–S135–H137": 17, "C133–H137–S135": 164}, "imaginary_wavenumber_per_cm": 935, "bonded_neighbours_Å": {"C133": "H136 1.09, H138 1.09, C134 1.37", "C134": "H139 1.08, H140 1.08, C133 1.37", "S135": "H137 1.58, Ru84 2.23, Ru88 2.30, Ru83 2.35", "H137": "S135 1.58"}, "bader_charges_e": {"C133": -0.09, "C134": -0.06, "S135": -0.53, "H137": 0.15}, "work_function_eV": 2.93, "dipole_e_Å": 1.92, "other_bonds_since_the_reactants": "Ru83–S135 formed"}, {"state": "the path's end", "is": "a minimum", "energy_eV": 1.2, "lengths_Å": {"H137–S135": 1.37, "S135–C134": 3.73, "C133–H137": 3.78}, "bonded_neighbours_Å": {"C133": "H138 1.08, H136 1.09, C134 1.33", "C134": "H140 1.08, H139 1.09, C133 1.33", "S135": "H137 1.37, Ru84 2.30, Ru83 2.39", "H137": "S135 1.37"}, "bader_charges_e": {"C133": -0.04, "C134": -0.04, "S135": -0.3, "H137": -0.04}, "work_function_eV": 2.93, "dipole_e_Å": 1.92, "other_bonds_since_the_reactants": "Ru83–S135 formed, and Ru88–S135 parted"}, {"state": "the surface after the step", "is": "a minimum", "lengths_Å": {"H137–S135": 1.36}, "bonded_neighbours_Å": {"S135": "H137 1.36, Ru84 2.30, Ru83 2.39", "H137": "S135 1.36"}, "bader_charges_e": {"S135": -0.31, "H137": -0.04}, "work_function_eV": 2.94, "dipole_e_Å": 1.91, "other_bonds_since_the_reactants": "Ru83–S135 formed, and Ru88–S135 parted"}], "notes_on_the_results": {"doubts": ["S135–C134 parted between the path's start and intermediate 1, where no saddle was located, so the saddles given are those of other parts of the step.", "Intermediate 1 lies 0.53 eV above the path's start. No path up to it was converged, so a higher saddle may lie there.", "A lower electronic state turned up at intermediate 1, and was relaxed there. The path itself was followed in a higher one."]}}], "rates": {"about": "Rates are by transition-state theory, from each named method's energies on r²SCAN+rVV10's structures, with a value for each temperature. The spread is the range of the methods' logarithms. rev-vdW-DF2 and optB88-vdW are close kin, so their agreement shows little. Gases are ideal, with their translation, rigid rotation, symmetry number and spin. Calculated vibrations are r²SCAN+rVV10's harmonic ones, of the whole molecule and of the surface's light atoms that it engages. A small imaginary one counts as real, and any under 50 cm⁻¹ is raised to that. Estimated vibrations come from a rule of ours, which turns a gas's rigid motions into soft vibrations and is fitted to calculated ones, so their prefactors are only typical ones. On 919 calculated states, most of them outside that fit, it misses the free energy's thermal part by 12% on average (about 13-fold in a rate at 280 °C), and by far more with bulky ligands, so it's shifted to match a like calculated state where there is one. Every site is taken to cover 0.2 nm², to match the calculated one, to ignore its neighbours and to trap each molecule that strikes it while it's empty. Desorption follows from that by detailed balance. “At once” marks a constant over kT/h, about 10¹³ s⁻¹, where this theory fails and no spread is given. A reaction's rate is how fast an unreacted site is converted for good, if that were its only reaction. A product can fall back until its by-product leaves, or until a further step uses it up, which is assumed to take a second. Only the time that a site spends unreacted is counted, so a rate can exceed that step's. A layer's group that leaves as a molecule counts as lost only once it's in the gas. Tunnelling, other conformers and a weakly bound molecule's free gliding are left out, so the spread isn't the whole error. These are single steps on an ideal face, and not rates of growth.", "celsius": [150, 250, 350, 450], "reactions": [{"equation": "C₂H₅S* → C₂H₅* + S*", "note": "By r²SCAN+rVV10 at 150 °C its product mostly falls back, so its rate rests on the assumed further step, and would be higher if that is quicker, as when its parts move apart on the metal or one of them desorbs.", "vibrations": "calculated and estimated", "over_its_transition_state": {"log10_prefactor_per_second_at_250_C": 13.1, "arrhenius_activation_energy_eV_at_250_C": {"r²SCAN+rVV10": 0.82, "rev-vdW-DF2": 0.77, "optB88-vdW": 0.81}, "log10_rate_constant_per_second": {"r²SCAN+rVV10": [3.3, 5.2, 6.4, 7.4], "rev-vdW-DF2": [3.9, 5.6, 6.8, 7.7], "optB88-vdW": [3.5, 5.3, 6.6, 7.5], "spread": [0.6, 0.4, 0.4, 0.3]}}, "log10_reverse_rate_constant_per_second": {"r²SCAN+rVV10": [2.7, 4.8, 6.2, 7.2], "rev-vdW-DF2": [3.5, 5.4, 6.7, 7.6], "optB88-vdW": [3.2, 5.2, 6.5, 7.5], "spread": [0.8, 0.6, 0.5, 0.4]}, "log10_rate_of_first_reaching_its_product_per_site_per_second": {"r²SCAN+rVV10": [3.3, 5.2, 6.4, 7.4], "rev-vdW-DF2": [3.9, 5.6, 6.8, 7.7], "optB88-vdW": [3.5, 5.3, 6.6, 7.5], "spread": [0.6, 0.4, 0.4, 0.3]}, "log10_rate_per_site_per_second_if_it_were_the_only_reaction": {"r²SCAN+rVV10": [0.6, 0.4, 0.3, 0.2], "rev-vdW-DF2": [0.4, 0.2, 0.1, 0.1], "optB88-vdW": [0.2, 0.1, 0.0, 0.0], "spread": [0.4, 0.3, 0.3, 0.2]}}, {"equation": "C₂H₅S* → C₂H₄ + SH*", "vibrations": "estimated", "over_its_transition_state": {"log10_prefactor_per_second_at_250_C": 13.1, "arrhenius_activation_energy_eV_at_250_C": {"r²SCAN+rVV10": 1.58, "rev-vdW-DF2": 1.49, "optB88-vdW": 1.52}, "log10_rate_constant_per_second": {"r²SCAN+rVV10": [-5.7, -2.1, 0.3, 2.1], "rev-vdW-DF2": [-4.7, -1.3, 1.0, 2.7], "optB88-vdW": [-5.0, -1.5, 0.8, 2.5], "spread": [1.0, 0.8, 0.7, 0.6]}}, "log10_reverse_rate_constant_per_second": {"r²SCAN+rVV10": [8.1, 9.1, 9.8, 10.4], "rev-vdW-DF2": [7.9, 9.0, 9.7, 10.3], "optB88-vdW": [6.6, 7.9, 8.8, 9.5], "spread": [1.5, 1.2, 1.0, 0.9]}, "desorption_of_its_by_product": {"log10_rate_constant_per_second": {"r²SCAN+rVV10": ["at once", "at once", "at once", "at once"], "rev-vdW-DF2": ["at once", "at once", "at once", "at once"], "optB88-vdW": [12.6, "at once", "at once", "at once"]}}, "log10_rate_per_site_per_second_if_it_were_the_only_reaction": {"r²SCAN+rVV10": [-5.7, -2.1, 0.3, 2.1], "rev-vdW-DF2": [-4.7, -1.3, 1.0, 2.7], "optB88-vdW": [-5.0, -1.5, 0.8, 2.5], "spread": [1.0, 0.8, 0.7, 0.6]}}]}, "notes_on_the_results": {"doubts": ["The layer is crowded, in that its weakest molecule gains 1.5 eV less than a lone one in r²SCAN+rVV10. Any one molecule's loss can relieve that, so a fast loss may only thin the layer.", "In C₂H₅S* → C₂H₅* + S* nothing was followed to the gas. Its products lie where the path ended, which may be far above their lowest places. So the molecule may decompose nearly as fast as it crosses that top."]}, "run_times": ["r²SCAN+rVV10 relaxation, with the learned potential PET-MAD choosing the steps, 2 runs (174 to 180 atoms): 372 to 556 s each on 16 vCPUs (AMD EPYC, Intel Xeon).", "r²SCAN+rVV10 single point, with a search for lower electronic states, 11 runs (174 to 180 atoms): 1,366 to 3,246 s each on 16 vCPUs (AMD EPYC, Intel Xeon).", "search for the step's paths with the learned potential PET-MAD and D3(BJ), 2 runs (180 atoms): 4,267 to 4,622 s each on 32 vCPUs (AMD EPYC).", "r²SCAN+rVV10 search for saddles and their ends in the DFT code, with the learned potential PET-MAD choosing the steps, 2 runs (180 atoms): 6,336 to 7,523 s each on 16 vCPUs (AMD EPYC).", "rev-vdW-DF2 single point, with a search for lower electronic states (180 atoms): 708 s on 16 vCPUs (AMD EPYC).", "optB88-vdW single point, with a search for lower electronic states (180 atoms): 946 s on 16 vCPUs (Intel Xeon).", "RPBE single point, with a search for lower electronic states (180 atoms): 601 s on 16 vCPUs (AMD EPYC).", "rev-vdW-DF2 single points on 3 structures in the DFT code, with a search for lower electronic states (180 atoms): 963 s on 32 vCPUs (AMD EPYC).", "optB88-vdW single points on 3 structures in the DFT code, with a search for lower electronic states (180 atoms): 918 s on 32 vCPUs (AMD EPYC).", "RPBE single points on 3 structures in the DFT code, with a search for lower electronic states (180 atoms): 1,357 s on 32 vCPUs (Intel Xeon).", "r²SCAN+rVV10 relaxation, with the learned potential PET-MAD choosing the steps (180 atoms): 863 s on 32 vCPUs (Intel Xeon).", "r²SCAN+rVV10 single point, with a search for lower electronic states (180 atoms): 850 s on 32 vCPUs (AMD EPYC).", "r²SCAN+rVV10 relaxation of a molecule in the DFT code, with the learned potential PET-MAD choosing the steps (6 atoms): 15 s on 8 vCPUs (AMD EPYC).", "r²SCAN+rVV10 single point of a molecule in the DFT code, with a search for lower electronic states (6 atoms): 45 s on 8 vCPUs (Intel Xeon).", "rev-vdW-DF2 single point of a molecule in the DFT code, with a search for lower electronic states (6 atoms): 40 s on 8 vCPUs (Intel Xeon).", "optB88-vdW single point of a molecule in the DFT code, with a search for lower electronic states (6 atoms): 44 s on 8 vCPUs (Intel Xeon).", "RPBE single point of a molecule in the DFT code, with a search for lower electronic states (6 atoms): 22 s on 8 vCPUs (Intel Xeon).", "rev-vdW-DF2 single points on 3 structures in the DFT code, with a search for lower electronic states (180 atoms): 7,404 s on 16 vCPUs (Intel Xeon).", "optB88-vdW single points on 3 structures in the DFT code, with a search for lower electronic states (180 atoms): 1,994 s on 16 vCPUs (AMD EPYC).", "RPBE single points on 3 structures in the DFT code, with a search for lower electronic states (180 atoms): 6,391 s on 16 vCPUs (Intel Xeon).", "r²SCAN+rVV10 force constants by finite differences in the DFT code, 2 runs (180 atoms): 1,839 to 2,329 s each on 16 vCPUs (AMD EPYC)."]}